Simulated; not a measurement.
{"formula": "PdNF", "space_group": "P-1", "property": "electric field gradients and quadrupole couplings", "method": {"name": "r²SCAN+rVV10", "program": "dft", "known_error": "In our tests on 74 crystals, 83 quadrupole couplings of various elements lay typically 10% from the measured ones, and within 25% four times in five, though small ones can be far off."}, "notes": ["The gradients are for atoms at rest. Vzz is the tensor's principal value of largest size. A coupling is the size of eQVzz/h, for the isotope's tabulated quadrupole moment Q (Stone, IAEA, INDC(NDS)-0833, 2021)."], "caution": "Some of these results are doubtful; see the notes after them.", "values": {"sites": {"Pd": {"Vzz_1e21_V_per_m2": null}, "N": {"Vzz_1e21_V_per_m2": -4.58, "asymmetry": 0.03, "Vzz_axis": "towards a neighbouring N", "isotope": "14N", "quadrupole_coupling_size_MHz": 2.26, "highest_NQR_line_MHz": 1.71}, "F": {"Vzz_1e21_V_per_m2": 12.1, "asymmetry": 0.59}}}, "structure": {"cell": {"a": 3.085, "b": 5.086, "c": 5.495, "alpha": 83.25, "beta": 75.62, "gamma": 78.21}, "sites": [["Pd", "2i", 0.2125, 0.2888, 0.099], ["N", "2i", 0.0389, 0.4538, 0.4086], ["F", "2i", 0.419, 0.1053, 0.7792]], "relaxed_in": "r²SCAN+rVV10", "starting_structure": "a calculated one from the Alexandria database"}, "ground_state": {"method": "r²SCAN+rVV10", "program": "dft", "energy_above_hull_meV_per_atom": 111, "magnetic_order": "none"}, "notes_on_the_results": {"notes": ["In 10²¹ V/m², Vzz comes out as −15.0 (asymmetry 0.28) at Pd. That isn't given as a value, since it's what is left of large parts that cancel, on which our codes have disagreed.", "By Löwdin's projections, N's p orbital along the axis of Vzz holds 1.29 electrons, and the two across it 1.11 each on average. These counts move charge from anions to cations, so they compare only between sites with like neighbours, and to about 0.03 electron. In our tests an imbalance of under 0.2 electron followed the gradient poorly.", "At F, a coarser mesh of k-points may change the gradient by up to a quarter, or by 0.04 × 10²¹ V/m² where it is small."]}, "run_times": {"this_property": ["r²SCAN+rVV10 single point with electric field gradients, 2 runs (6 atoms): 22 s (2,520 k-points) and 41 s (5,236 k-points) on 16 vCPUs (AMD EPYC).", "r²SCAN+rVV10 single point (6 atoms, 1,120 k-points): 14 s on 16 vCPUs (AMD EPYC).", "Together these used 21 vCPU-minutes."]}}